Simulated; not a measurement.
{"reaction": "InCp + HF → InF + CpH", "what": "Exchange of Cp in (cyclopentadienyl)indium with HF, in the gas", "ligands": {"Cp": "cyclopentadienyl"}, "about": "Each species is calculated as one uncharged molecule in vacuum, in its lowest form found, whatever its form in a real solid, liquid or vapour. Molecules are chosen to fill series, and some have never been made.", "series": ["Exchange of Cp in InCp with a co-reactant, in the gas"], "method": {"program": "The DFT code, in Gaussian basis sets, with all electrons and scalar relativity (X2C).", "structures": "Shapes, conformers and spins were searched with the learned potential OrbMol-v2. The lowest few of each spin were then relaxed in PBE0-D3(BJ), which also gave the harmonic vibrations. That used x2c-TZVPPall on C and H, and the energies' basis on other atoms.", "energies": "Single points on those structures, each with a search for lower electronic states, in x2c-TZVPPall (quadruple zeta from K on) with added diffuse functions, and with no counterpoise correction. Open shells are unrestricted, and so is a singlet where that lowers it. Each species has the spin that is lowest in ωB97M-V, which is the main method. ωB97M(2) is a double hybrid.", "CCSD(T)": "On restricted Hartree–Fock orbitals, in x2c-TZVPPall, plus MP2's change on going to x2c-QZVPPall with added diffuse functions. Hf to Hg instead have cc-pwCVTZ-PP and cc-pwCVQZ-PP, with core potentials. The valence is correlated, with any shells just under it, and the rest is frozen. It isn't extrapolated to a complete basis.", "thermal_terms": "An ideal gas at 1 bar, of rigid rotors with PBE0-D3(BJ)'s unscaled harmonic vibrations. The entropy of modes under about 100 cm⁻¹ is damped by Grimme's formula. Only one conformer counts, so entropies and free energies of floppy molecules are rough. All the methods share these terms, and the spin–orbit shift.", "charges_and_bond_orders": "Intrinsic charges and spin populations come from the DFT code's own form of intrinsic atomic orbitals, and bond orders are Wiberg–Mayer indices in similar orbitals.", "spin_orbit_coupling": "Its shift is that of self-consistent two-component PBE0, in a triple-zeta basis with spin–orbit core potentials on heavy atoms. A light degenerate radical has its first-order lowering instead, and a free F, Cl or Br atom has its hydride's shift plus that lowering (an atom's from the DFT code's built-in PBE atom)."}, "check_against_measurements": "This reaction counts as unchecked, as the check had too few cases like it. On 30 measured exchange enthalpies (nearly all the mean, per ligand, of replacing all of a centre's halides, methyls or hydrides with HF or water), ωB97M-V is off by a mean of 5 kJ/mol (11%), and passes the marks that were set beforehand.", "check_of_the_search": "Of 139 random reactions that were searched again, with 2.5 times the effort and other random starts, 0 of 263 species and 2 of 32 saddles came out over 4 kJ/mol lower. The largest fall in a barrier was 41 kJ/mol (13%). The reaction enthalpies moved by a mean of 0.1 kJ/mol (0.04%). That leaves out 1 whose repeat hadn't ended.", "products_less_reactants": {"enthalpy_at_298_K_kJ_per_mol": {"ωB97M-V": 8.8, "PBE0-D3(BJ)": 16.8, "r²SCAN-D4": 11.0, "ωB97M(2)": 16.8, "CCSD(T)": 18.1}, "agreement": "The 5 values agree on its sign. They span 9 kJ/mol, or 107% of ωB97M-V's.", "its_parts_kJ_per_mol": {"ωB97M-V electronic energy": 7.1, "spin–orbit shift": 0.0, "PBE0-D3(BJ) zero-point energy": 4.5, "heating to 298 K": -2.9}, "PBE0-D3(BJ)_entropy_at_298_K_J_per_mol_K": 24, "ωB97M-V_Gibbs_energy_at_1_bar_kJ_per_mol": {"298 K": 2, "500 K": -3, "700 K": -6}, "D3(BJ)_dispersion's_part_of_PBE0's_value_kJ_per_mol": 4.0}, "barrier": {"path": "One step, in the reactant's spin, in which one molecule of the co-reactant binds to the centre, and passes a hydrogen to the leaving ligand's donor atom. No other mechanism was searched, and one may be faster. Any complex of the two reactants isn't calculated here. Where a Lewis acid meets a base such as NH3 or H2O, the barrier from their complex can be higher by 100 kJ/mol or more.", "search": "It's the lowest found in 16 tries with the learned potential OrbMol-v2, refined in PBE0-D3(BJ). Only the potential's own saddle, which lies close by, was followed downhill to both sides.", "check_against_measurements": "This kind of step is unchecked, as the check had no such case. A check on 9 measured activation energies (of β-hydride elimination from alkyls of B, Al and Ga, and of the decay of SiH4, Si2H6 and GeH4) missed its marks, as only 5 gave a saddle in PBE0. With ωB97M-V added for such saddles, 9 of the same cases give one, and ωB97M-V is off by a mean of 10 kJ/mol (6.3%), and most on Si2H6, whose saddle lies under its products. Its changes between like molecules are 83% off, and too few are clear for a verdict.", "from_the_separate_reactants_to_the_saddle_without_tunnelling": {"enthalpy_at_298_K_kJ_per_mol": {"ωB97M-V": 23.8, "PBE0-D3(BJ)": 13.7, "r²SCAN-D4": 1.1, "ωB97M(2)": 31.8, "CCSD(T)": 35.2}, "agreement": "The 5 values leave its sign open, as at least one is within 4 kJ/mol of zero. They span 34 kJ/mol, or 143% of ωB97M-V's.", "its_parts_kJ_per_mol": {"ωB97M-V electronic energy": 33.6, "spin–orbit shift": 0.2, "PBE0-D3(BJ) zero-point energy": -5.7, "heating to 298 K": -4.2}, "PBE0-D3(BJ)_entropy_at_298_K_J_per_mol_K": -124, "ωB97M-V_Gibbs_energy_at_1_bar_kJ_per_mol": {"298 K": 61, "500 K": 88, "700 K": 115}, "D3(BJ)_dispersion's_part_of_PBE0's_value_kJ_per_mol": -8.6}, "saddle_in_PBE0-D3(BJ)": {"imaginary_wavenumber_cm⁻¹": 848, "breaking": [{"bond": "F–H", "length_Å": 1.176, "order": 0.36}, {"bond": "In–C", "length_Å": 3.414, "order": 0.03}], "forming": [{"bond": "C–H", "length_Å": 1.386, "order": 0.39}, {"bond": "In–F", "length_Å": 2.217, "order": 0.35}], "moving_hydrogen's_intrinsic_charge_e": 0.35, "centre's_intrinsic_charge_e": 0.53, "atoms_Å": "In 0.000 0.000 0.000; C -0.241 2.997 -1.616; C -1.306 2.126 -2.028; C -0.756 0.954 -2.508; C 0.677 1.085 -2.477; C 0.982 2.337 -1.978; H -0.342 4.071 -1.509; H -2.361 2.341 -1.929; H -1.303 0.103 -2.891; H 1.386 0.351 -2.832; H 1.975 2.740 -1.835; F -0.207 2.073 0.760; H -0.234 2.613 -0.284"}}, "rates": {"method": "Transition-state theory for this one path, with no tunnelling or recrossing, for a free precursor molecule in 100 Pa of the co-reactant. It's capped where the step or its reverse would outrun the collisions of hard spheres 5 Å across. Where the two bind by over about 90 kJ/mol, most of the precursor can be held as their complex, and reacts more slowly than this. It's the forward rate alone, in the high-pressure limit, so a small molecule at a reactor's pressure can be far slower, and a surface far faster. The rates aren't checked against measurements, and an error of 10 kJ/mol changes one 8-fold at 300 °C. The methods share their entropies, whose error can be tenfold too, and isn't in the spread.", "200 °C": {"log10_of_the_rate_per_s": {"ωB97M-V": 0.7, "PBE0-D3(BJ)": 1.8, "r²SCAN-D4": 3.2, "ωB97M(2)": -0.2, "CCSD(T)": -0.5}, "spread_across_methods_in_powers_of_ten": 3.8, "in_ωB97M-V": {"set_by": "the saddle", "ΔH_kJ_per_mol": 23, "log10_of_the_prefactor_of_exp(−ΔH/RT)_per_s": 3.3}}, "300 °C": {"log10_of_the_rate_per_s": {"ωB97M-V": 1.2, "PBE0-D3(BJ)": 2.1, "r²SCAN-D4": 3.3, "ωB97M(2)": 0.5, "CCSD(T)": 0.2}, "spread_across_methods_in_powers_of_ten": 3.1, "in_ωB97M-V": {"set_by": "the saddle", "ΔH_kJ_per_mol": 23, "log10_of_the_prefactor_of_exp(−ΔH/RT)_per_s": 3.3}}, "400 °C": {"log10_of_the_rate_per_s": {"ωB97M-V": 1.5, "PBE0-D3(BJ)": 2.3, "r²SCAN-D4": 3.3, "ωB97M(2)": 0.9, "CCSD(T)": 0.7}, "spread_across_methods_in_powers_of_ten": 2.6, "in_ωB97M-V": {"set_by": "the saddle", "ΔH_kJ_per_mol": 24, "log10_of_the_prefactor_of_exp(−ΔH/RT)_per_s": 3.4}}}, "species": [{"species": "InCp", "name": "(cyclopentadienyl)indium", "formula": "C5H5In", "spin": "singlet", "spins_tried": ["singlet", "triplet"], "starts_relaxed": {"by the learned potential": 30, "by DFT, until clearly higher": 2}, "in_PBE0-D3(BJ)": {"bonds_to_the_centre": [{"ligand": "Cp", "count": 1, "binds": "by 5 of its 5 possible donor atoms", "distances_Å": {"In–C": [2.616, 2.616, 2.617, 2.617, 2.617]}, "sum_of_those_bonds'_orders": 1.14, "ligand's_intrinsic_charge_e": -0.36}], "centre's_charge_e": {"intrinsic": 0.35, "Bader": 0.53}, "dipole_moment_D": 0.94, "highest_filled_level_eV": -6.61, "orbital_gap_eV": 5.97, "zero_point_energy_kJ_per_mol": 217.6, "entropy_at_298_K_J_per_mol_K": 312, "strongest_harmonic_infrared_bands_[cm⁻¹,km/mol]": [[197, 11], [230, 40], [795, 212], [1035, 26], [1476, 10]], "atoms_Å": "In 0.000 0.000 0.000; C -0.103 2.133 -1.512; C -1.088 1.257 -2.020; C -0.431 0.138 -2.577; C 0.960 0.321 -2.413; C 1.163 1.555 -1.754; H -0.285 3.090 -1.045; H -2.154 1.428 -2.011; H -0.907 -0.698 -3.068; H 1.733 -0.349 -2.756; H 2.118 1.992 -1.506"}}, {"species": "HF", "name": "hydrogen fluoride", "formula": "HF", "smiles": "F", "spin": "singlet"}, {"species": "InF", "name": "indium monofluoride", "formula": "FIn", "spin": "singlet", "spins_tried": ["singlet", "triplet"], "starts_relaxed": {"by the learned potential": 14, "by DFT, until clearly higher": 2}, "in_PBE0-D3(BJ)": {"bonds_to_the_centre": [{"ligand": "F", "count": 1, "distances_Å": {"In–F": 1.995}, "bond_order": 0.65, "relaxed_force_constant_N_per_m": 265, "ligand's_intrinsic_charge_e": -0.65}], "centre's_charge_e": {"intrinsic": 0.65, "Bader": 0.78}, "dipole_moment_D": 3.24, "highest_filled_level_eV": -7.55, "orbital_gap_eV": 5.92, "zero_point_energy_kJ_per_mol": 3.1, "entropy_at_298_K_J_per_mol_K": 236, "strongest_harmonic_infrared_bands_[cm⁻¹,km/mol]": [[525, 124]], "atoms_Å": "In 0.000 0.000 0.000; F -0.274 -1.754 0.910"}}, {"species": "CpH", "name": "cyclopentadiene", "formula": "C5H6", "smiles": "C1=CCC=C1", "spin": "singlet"}], "run_times": ["search over shapes, conformers and spins, with the learned potential OrbMol-v2, 4 runs (2 to 11 atoms): 10 to 36 s each on 4 vCPUs (AMD EPYC, Intel Xeon).", "PBE0-D3(BJ) relaxations and vibrations, in the DFT code, 4 runs (2 to 11 atoms): 4 to 301 s each on 4 vCPUs (AMD EPYC).", "single points in four functionals, with PBE0's charges and bond orders, in the DFT code, 4 runs (2 to 11 atoms): 9 to 147 s each on 4 vCPUs (AMD EPYC).", "PBE0 single points without and with spin–orbit coupling, in the DFT code, 5 runs (2 to 13 atoms): 3 to 26 s each on 4 vCPUs (AMD EPYC).", "CCSD(T) in a triple-zeta basis, and MP2 in a quadruple-zeta one, in the DFT code, 2 runs (11 to 13 atoms): 46 to 94 s each on 16 vCPUs (AMD EPYC).", "CCSD(T) in a triple-zeta basis, and MP2 in a quadruple-zeta one, in the DFT code, 2 runs (2 atoms): 3 to 6 s each on 4 vCPUs (AMD EPYC).", "CCSD(T) in a triple-zeta basis, and MP2 in a quadruple-zeta one, in the DFT code (11 atoms): 24 s on 8 vCPUs (AMD EPYC).", "search for the saddle point, with the learned potential OrbMol-v2 (13 atoms): 138 s on 4 vCPUs (AMD EPYC).", "PBE0-D3(BJ) saddle search and vibrations, in the DFT code (13 atoms): 99 s on 8 vCPUs (AMD EPYC).", "single points in four functionals, with PBE0's charges and bond orders, in the DFT code (13 atoms): 95 s on 8 vCPUs (AMD EPYC)."]}